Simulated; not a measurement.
{"material": "amorphous SiO₂/largely crystalline HfO₂ with an oxide layer of 75% Th and 25% Mo", "family": "dipole layers between amorphous silica and largely crystalline hafnia", "design": {"dopant": "Mo", "codopant": "Th", "share": 75}, "added_cations_1e14_per_cm2": {"Mo": 1.81, "Th": 5.44}, "method": "Learned potentials made this structure. NEP89 quenched the two films, and PET-MAD relaxed them, and then, with every mass set to 25 u, melted the middle of the stack at 5000 K, held it at 3200 K for 4.5 ps, cooled it to 1400 K in 9 ps and then to 100 K, and relaxed it. r²SCAN at 500 eV (PAW, Γ point, dipole correction) then relaxed it for up to 12 steps, towards 0.12 eV/Å. Atoms tagged 0 stayed where the potentials put them, and those tagged 2 moved as one body. The undoped stacks' and crystalline oxides' values were calculated beforehand in the DFT code, with the same PAW files. A threshold shift is the vacuum step of a blank, which is the same stack with a layer of HfO₂, less this stack's.", "check_against_measurements": "This method missed its check: for six elements, differences between mean shifts were 0.32 V off, where 0.25 was allowed and predicting no change gives 0.44. That supports a large change's direction, and not its size. The other quantities are unchecked. No measured shift was compared for Mo. No measured shift was compared for Th.", "limits": "There is no silicon channel, gate metal or fixed charge, and the layer was put at the interface by hand. The potentials have no explicit long-range electrostatics. PET-MAD's energies favour large dipoles more than r²SCAN's do, so it probably exaggerates differences between layers. The slab's free faces can set its gap. The melt's height is fixed by an assumed volume for each oxide, which the added thickness mostly repeats.", "note": "This is one small glass. Its step scatters from glass to glass by 0.6 to 1.2 V, depending on the layer, so only the mean of many is a prediction. A state's shares are as the DFT code divides it among the atoms, and another division would give other shares.", "zero_of_the_shifts": "The blank only adds HfO₂ to HfO₂, which should shift nothing, yet its vacuum step lies 0.26 ± 0.05 V from that of the stack with no layer, for an unknown cause. So the zero of these shifts is unsure by about that much, and those from the blank were mostly more negative than the measured ones.", "threshold_shift_of_all_cells_V": {"mean": -0.302, "standard_error": 0.068, "cells": 125, "mean_from_the_stack_with_no_layer": -0.033}, "r2SCAN": {"vacuum_step_hafnia_less_silica_eV": -1.298, "slab_gap_eV": 2.84, "highest_filled_state_shares": {"O": 0.93, "Si": 0.01, "Hf": 0.0, "Th": 0.06, "Mo": 0.01}, "lowest_empty_state_shares": {"O": 0.37, "Si": 0.01, "Hf": 0.01, "Th": 0.03, "Mo": 0.58}, "threshold_shift_V": -0.252, "largest_force_left_eV_per_angstrom": 0.079, "dopants": {"Mo": {"effective_coordination_number": 4.21, "oxygen_bond_angstrom": 1.802, "share_of_its_oxygens_on_Si": 0.11, "share_of_its_oxygens_on_Hf": 0.22}, "Th": {"effective_coordination_number": 5.64, "oxygen_bond_angstrom": 2.327, "share_of_its_oxygens_on_Si": 0.35, "share_of_its_oxygens_on_Hf": 0.35}}, "Si_O_Si_bridges": 43, "oxygens_on_one_Si": 10, "O_O_bonds": 0}, "structure_from_the_learned_potentials": {"cell_angstrom": [10.5, 10.5, 30.0], "elements": "O O Si O O O O O O O Si O O O Si Si O O Si Si O O Si Si O O Si O Si Si O Si Si Si Si Si O Si Si O Si O Si O O O O O Si O O O O O O Si O O O O O O O Si O O Si O O O O O Hf O O Hf O O O O O Hf Hf Hf O Hf O O O O Hf O O O Hf O O Hf Hf O O O O O O O Hf O O O Hf Hf Hf O O O O O O O O Hf O O O Hf Hf Hf O Hf O Hf O O Hf O O O O Hf Hf Hf O O O O O O O O O Th O O O Th Mo O Th O O Th O O O O Mo Th O Th", "tags": "01011101001011010000100101111100011100000000010100001111011111011111100021121221221111222221221111221121121221112112212122112112122221121122122111111111111111111111111111", "positions_angstrom": [[8.918, 8.432, 8.347], [3.434, 0.094, 12.406], [9.775, 1.052, 7.113], [7.762, 10.136, 10.02], [9.685, 8.542, 10.825], [5.56, 0.755, 11.023], [4.837, 8.443, 7.945], [9.172, 0.312, 12.264], [6.283, 1.078, 8.56], [0.777, 1.049, 6.526], [6.548, 7.834, 11.825], [5.702, 6.305, 5.516], [0.85, 0.051, 10.765], [4.832, 6.474, 9.909], [7.134, 6.383, 6.388], [3.016, 1.361, 13.388], [3.78, 4.45, 5.261], [2.109, 9.531, 5.401], [1.842, 8.138, 6.242], [5.511, 2.351, 7.915], [7.73, 8.275, 12.822], [2.535, 3.349, 7.215], [4.111, 5.93, 5.912], [7.952, 3.833, 10.385], [6.579, 3.515, 7.692], [0.371, 8.992, 12.972], [0.55, 1.35, 9.862], [4.009, 4.84, 11.818], [10.287, 9.798, 11.713], [8.409, 8.68, 9.83], [4.159, 5.885, 7.536], [8.142, 3.76, 7.414], [2.794, 3.078, 8.784], [10.362, 3.563, 12.054], [2.61, 4.061, 11.58], [9.579, 5.42, 16.562], [8.94, 2.442, 6.814], [2.239, 0.499, 6.099], [9.228, 8.556, 6.756], [8.087, 7.658, 5.987], [5.133, 6.892, 8.379], [8.111, 5.044, 6.389], [3.501, 2.99, 5.95], [4.367, 2.756, 8.984], [4.866, 2.257, 6.44], [0.077, 2.546, 10.82], [2.849, 6.98, 5.593], [6.476, 4.494, 10.555], [3.508, 9.333, 8.274], [3.264, 0.193, 7.38], [6.653, 6.576, 7.931], [2.259, 8.384, 7.811], [7.273, 7.653, 10.354], [1.14, 4.65, 12.068], [2.793, 2.639, 12.364], [4.439, 10.099, 11.239], [0.204, 7.961, 6.299], [2.432, 4.122, 9.948], [7.678, 2.24, 10.534], [6.033, 6.364, 12.261], [5.255, 8.788, 11.715], [10.273, 2.975, 13.518], [8.663, 4.085, 8.925], [6.85, 0.941, 10.07], [3.637, 9.748, 9.845], [6.861, 7.846, 19.086], [5.314, 5.482, 11.111], [1.915, 1.768, 9.142], [8.671, 6.535, 17.361], [9.102, 10.183, 6.504], [2.8, 1.732, 5.168], [9.939, 0.973, 8.733], [10.253, 8.093, 24.405], [4.995, 0.067, 21.142], [0.06, 2.422, 19.645], [6.753, 2.845, 24.408], [1.505, 4.787, 21.237], [1.506, 4.138, 24.78], [3.253, 1.37, 23.018], [10.213, 10.4, 19.099], [10.251, 9.344, 22.822], [3.253, 2.844, 24.406], [5.03, 1.293, 19.374], [10.284, 9.125, 20.685], [1.066, 7.042, 14.359], [8.431, 6.545, 19.504], [8.503, 1.699, 24.832], [3.253, 6.621, 23.02], [6.754, 6.62, 23.02], [8.502, 9.388, 24.78], [8.503, 5.508, 23.307], [8.574, 10.497, 21.144], [10.254, 6.622, 23.016], [1.502, 1.697, 24.83], [1.549, 1.185, 19.003], [8.428, 5.273, 21.166], [1.674, 8.062, 20.222], [10.154, 4.035, 20.744], [3.253, 8.094, 24.407], [5.003, 1.698, 24.831], [9.956, 7.896, 19.038], [6.399, 7.424, 15.134], [10.252, 1.371, 23.019], [8.424, 2.8, 20.9], [3.348, 10.496, 19.096], [5.004, 6.948, 24.832], [5.119, 6.568, 19.281], [6.752, 9.343, 22.823], [10.252, 4.095, 22.825], [8.673, 1.246, 17.491], [6.767, 9.158, 20.689], [8.586, 1.324, 19.49], [6.754, 8.093, 24.407], [1.001, 8.333, 17.117], [8.499, 7.994, 21.007], [4.999, 4.138, 24.78], [8.5, 4.14, 24.782], [5.18, 1.397, 17.113], [6.753, 1.371, 23.02], [5.021, 5.322, 21.103], [8.505, 6.947, 24.832], [5.003, 0.257, 23.307], [9.125, 3.885, 16.96], [3.797, 6.575, 14.744], [3.253, 4.094, 22.822], [3.311, 4.179, 20.614], [6.719, 3.889, 20.673], [1.502, 0.258, 23.304], [4.102, 1.6, 14.608], [5.003, 5.508, 23.307], [5.002, 9.388, 24.78], [8.502, 0.259, 23.307], [6.753, 4.093, 22.824], [4.827, 8.076, 20.573], [3.19, 9.31, 20.722], [1.501, 9.388, 24.778], [8.07, 1.896, 14.976], [6.723, 5.267, 19.148], [3.253, 9.342, 22.822], [10.253, 2.844, 24.408], [1.206, 6.746, 18.49], [1.502, 5.508, 23.307], [1.502, 6.948, 24.832], [5.017, 2.789, 20.77], [5.797, 4.698, 15.969], [2.95, 2.594, 19.428], [8.984, 4.384, 11.568], [1.683, 0.89, 14.174], [6.782, 2.589, 18.975], [9.267, 5.439, 14.97], [1.482, 0.029, 21.135], [10.45, 2.153, 15.597], [0.655, 5.591, 16.948], [5.854, 0.014, 13.934], [6.78, 0.106, 19.304], [8.1, 10.222, 14.08], [5.148, 0.195, 15.587], [6.75, 10.002, 16.203], [7.076, 2.926, 16.663], [10.108, 10.426, 15.565], [4.659, 7.057, 17.413], [9.717, 6.837, 13.401], [10.278, 5.484, 19.388], [3.132, 5.738, 19.215], [9.148, 8.256, 15.106], [3.887, 9.509, 15.762], [5.168, 6.418, 15.753], [9.121, 9.069, 17.176], [1.395, 1.466, 17.125], [1.536, 9.031, 15.004]]}, "structure_after_r2SCAN": {"cell_angstrom": [10.5, 10.5, 30.0], "elements": "O O Si O O O O O O O Si O O O Si Si O O Si Si O O Si Si O O Si O Si Si O Si Si Si Si Si O Si Si O Si O Si O O O O O Si O O O O O O Si O O O O O O O Si O O Si O O O O O Hf O O Hf O O O O O Hf Hf Hf O Hf O O O O Hf O O O Hf O O Hf Hf O O O O O O O Hf O O O Hf Hf Hf O O O O O O O O Hf O O O Hf Hf Hf O Hf O Hf O O Hf O O O O Hf Hf Hf O O O O O O O O O Th O O O Th Mo O Th O O Th O O O O Mo Th O Th", "tags": "01011101001011010000100101111100011100000000010100001111011111011111100021121221221111222221221111221121121221112112212122112112122221121122122111111111111111111111111111", "positions_angstrom": [[8.918, 8.432, 8.347], [3.387, 0.157, 12.371], [9.775, 1.052, 7.113], [7.779, 10.172, 10.02], [9.678, 8.581, 10.824], [5.557, 0.758, 11.028], [4.837, 8.443, 7.945], [9.178, 0.327, 12.303], [6.283, 1.078, 8.56], [0.777, 1.049, 6.526], [6.522, 7.856, 11.809], [5.702, 6.305, 5.516], [0.844, 0.088, 10.784], [4.814, 6.502, 9.908], [7.134, 6.383, 6.388], [2.917, 1.403, 13.352], [3.78, 4.45, 5.261], [2.109, 9.531, 5.401], [1.842, 8.138, 6.242], [5.511, 2.351, 7.915], [7.698, 8.317, 12.796], [2.535, 3.349, 7.215], [4.111, 5.93, 5.912], [7.92, 3.855, 10.368], [6.579, 3.515, 7.692], [0.417, 8.998, 12.954], [0.546, 1.368, 9.86], [3.995, 4.858, 11.797], [10.289, 9.82, 11.732], [8.405, 8.708, 9.829], [4.159, 5.885, 7.536], [8.142, 3.76, 7.414], [2.794, 3.078, 8.784], [10.348, 3.649, 11.974], [2.588, 4.108, 11.544], [9.324, 5.472, 16.573], [8.94, 2.442, 6.814], [2.239, 0.499, 6.099], [9.228, 8.556, 6.756], [8.087, 7.658, 5.987], [5.133, 6.892, 8.379], [8.111, 5.044, 6.389], [3.501, 2.99, 5.95], [4.367, 2.756, 8.984], [4.866, 2.257, 6.44], [0.06, 2.595, 10.777], [2.849, 6.98, 5.593], [6.448, 4.515, 10.515], [3.508, 9.333, 8.274], [3.264, 0.193, 7.38], [6.653, 6.576, 7.931], [2.259, 8.384, 7.811], [7.248, 7.696, 10.336], [1.118, 4.739, 11.976], [2.72, 2.69, 12.339], [4.412, 10.12, 11.24], [0.204, 7.961, 6.299], [2.429, 4.155, 9.911], [7.656, 2.264, 10.542], [6.031, 6.379, 12.239], [5.217, 8.803, 11.733], [10.264, 3.124, 13.455], [8.663, 4.085, 8.925], [6.841, 0.957, 10.073], [3.628, 9.754, 9.842], [6.547, 7.94, 19.07], [5.299, 5.5, 11.098], [1.919, 1.772, 9.15], [8.388, 6.565, 17.352], [9.102, 10.183, 6.504], [2.8, 1.732, 5.168], [9.939, 0.973, 8.733], [9.931, 8.175, 24.399], [4.672, 0.165, 21.145], [-0.272, 2.516, 19.664], [6.43, 2.927, 24.401], [1.186, 4.896, 21.236], [1.183, 4.22, 24.773], [2.93, 1.452, 23.012], [9.919, 10.492, 19.12], [9.929, 9.426, 22.815], [2.93, 2.926, 24.399], [4.736, 1.376, 19.369], [9.978, 9.201, 20.681], [1.021, 7.113, 14.493], [8.12, 6.633, 19.472], [8.181, 1.781, 24.826], [2.93, 6.703, 23.014], [6.432, 6.702, 23.013], [8.179, 9.47, 24.773], [8.181, 5.59, 23.301], [8.256, 10.59, 21.15], [9.931, 6.704, 23.01], [1.179, 1.779, 24.824], [1.244, 1.296, 19.021], [8.105, 5.373, 21.158], [1.342, 8.157, 20.276], [9.835, 4.139, 20.742], [2.931, 8.176, 24.401], [4.68, 1.78, 24.825], [9.642, 8.0, 19.016], [6.317, 7.542, 15.137], [9.93, 1.453, 23.013], [8.104, 2.901, 20.929], [3.035, 10.61, 19.104], [4.681, 7.03, 24.825], [4.829, 6.659, 19.226], [6.43, 9.425, 22.817], [9.93, 4.177, 22.819], [8.387, 1.29, 17.534], [6.44, 9.236, 20.672], [8.296, 1.422, 19.536], [6.432, 8.175, 24.4], [0.823, 8.449, 17.203], [8.185, 8.087, 20.99], [4.676, 4.22, 24.774], [8.177, 4.222, 24.775], [4.911, 1.414, 17.106], [6.431, 1.453, 23.014], [4.711, 5.425, 21.088], [8.183, 7.029, 24.826], [4.68, 0.339, 23.3], [8.924, 3.909, 16.934], [3.867, 6.439, 14.535], [2.93, 4.176, 22.816], [2.989, 4.303, 20.604], [6.404, 3.988, 20.654], [1.179, 0.34, 23.298], [3.979, 1.652, 14.594], [4.68, 5.59, 23.301], [4.68, 9.47, 24.774], [8.179, 0.341, 23.3], [6.43, 4.175, 22.818], [4.496, 8.186, 20.507], [2.873, 9.408, 20.718], [1.178, 9.47, 24.772], [8.019, 1.956, 14.92], [6.412, 5.358, 19.134], [2.93, 9.424, 22.816], [9.93, 2.926, 24.401], [0.923, 6.845, 18.512], [1.18, 5.59, 23.301], [1.179, 7.03, 24.826], [4.7, 2.891, 20.739], [5.84, 4.727, 15.868], [2.599, 2.728, 19.445], [8.954, 4.438, 11.52], [1.571, 0.956, 14.13], [6.504, 2.678, 18.97], [9.118, 5.495, 14.968], [1.17, 0.131, 21.144], [10.3, 2.278, 15.515], [0.39, 5.68, 16.993], [5.704, 0.056, 13.922], [6.464, 0.192, 19.315], [7.927, 10.283, 14.038], [4.962, 0.235, 15.57], [6.618, 10.131, 16.186], [6.894, 2.856, 16.64], [9.941, 10.566, 15.574], [4.462, 6.957, 17.306], [9.717, 6.894, 13.449], [9.964, 5.586, 19.404], [2.815, 5.872, 19.216], [9.098, 8.364, 15.093], [3.74, 9.501, 15.726], [5.14, 6.412, 15.66], [8.909, 9.225, 17.167], [1.152, 1.567, 17.148], [1.375, 9.141, 15.084]]}, "run_times": ["melt and quench of 2 cells with the learned potential PET-MAD, 64 runs (170 atoms): 2,316 to 6,025 s each on 4 vCPUs (AMD EPYC, Intel Xeon).", "r²SCAN relaxation, 127 runs (170 atoms): 137 to 1,621 s each on 16 vCPUs (AMD EPYC, Intel Xeon).", "HSE06 single point, 4 runs (170 atoms): 528 to 2,302 s each on 16 vCPUs (AMD EPYC, Intel Xeon)."]}